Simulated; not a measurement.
{"series": "Guests making the same hops into vacancies of amorphous Ru₃₇Ta₃₇N₂₆, in which only the guest changes", "guest": "Y", "host": "amorphous Ru₃₇Ta₃₇N₂₆", "what": "One Y atom on a site of Ru or Ta, hopping into a vacancy of that site's element beside it. A real glass needn't diffuse by vacancies, which can close up, above all when it's warm.", "method": "Plane-wave PAW DFT in our DFT code, in neutral cells at the host's own lattice, with a Gaussian smearing of 0.1 eV and no vibrational terms. r²SCAN relaxed the atoms to about 0.025 eV/Å, and ran climbing-image elastic bands to 0.06, at the one k-point (¼, ¼, ¼) and without the program's default test that a top has only one unstable direction. Its energies are single points with a search for lower electronic states, on a shifted 2×2×2 mesh, with a smooth cutoff centred on 510 eV, and are extrapolated to no smearing. PBEsol and RPBE have the same structures, scaled to the host's volume in that functional, with no relaxation or search of their own, so a very low barrier can come out negative. They start from r²SCAN's state, or for a foreign guest from V to Ni afresh, with a moment on it.", "search": "The learned potential PET-MAD-S 1.6 tried 24 random vacancies, each with up to three of its nearest like atoms. 21 stayed open at both ends of a hop with a barrier, and each took its easiest such hop. r²SCAN ran 12 of them for the host's own atom, and these are among those that it confirmed. So they aren't a fair sample of all its sites, and probably favour that atom over a guest. A guest starts from that atom's band. The potential also relaxed three bowed paths for it, and r²SCAN ran the lowest that went another way, if that was about as low. Other neighbours' hops, and the vacancy's way back round the guest, weren't tried.", "definitions": "The substitution energy is that of exchanging a host atom for the guest, with both elements as reservoirs. It and the binding count from any lower state to which the host relaxed once its atom was put back (host_settled_by_eV). A vacancy's formation energy is against its own element too. The binding is positive where the guest makes the vacancy cheaper to form. The barrier is the path's top over its start. The activation over the host's own atom is the guest's barrier, less that atom's on the same hop and less the binding. An element's reference is its crystal, relaxed in each functional: hexagonal close-packed Y (μB an atom: 0.7 in r²SCAN, though the real metal is no magnet); hexagonal close-packed Ru; body-centred cubic Ta. A rate is (kT/h) exp(−barrier/kT), with that prefactor assumed, for a guest that is already at the start. It ignores the hop back, and so is no rate of diffusion. Neighbours lie within 0.45 Å of the sum of the two covalent radii. Charges and volumes are Bader's, and are null where the program warned of unstable basins at or beside the guest, and for Be, whose charges proved erratic. Moments are Hirshfeld's, and in a host that is otherwise no magnet a small one on the cell alone may be an artefact. atoms_near lists those within 3.6 Å of the guest, by their x, y and z from it in Å. band is at the one k-point, and gives each image's distance of the guest from its start in Å, and its energy in eV. Of the other bands, an unfinished one was usually stopped as too high, so its top is no saddle, and one to no well ends under 0.05 eV below its top. band's_warnings are the program's own codes. estimated_change_at_a_relaxed_volume_eV comes from the pressures and the bulk modulus, and isn't included in any value.", "lab_check": "This sort of host hasn't been checked. In metallic glasses, changes between guests in the main method's mean activation over the host's own atom missed those in measured activation energies of diffusion by 105% of their size.", "known_errors": "Sites differ, and one guest's barriers in one host scatter by a median 60% of their mean. A missed path leaves a barrier too high. Twice as many bowed paths from another seed moved 48 barriers by a mean of 0.000 eV (0.0% of their mean size). Going from the one k-point to the mesh moved 1309 barriers of voids and vacancies by a mean of 0.05 eV (5% of their mean size), and a 3×3×3 mesh then moved 16 voids' barriers by a mean of 0.02 eV (1% of their mean size). VASP's r²SCAN, on the same structures, differed from 23 barriers by a mean of 0.005 eV (0.5% of their mean size). The test of a top's order left 13 voids' barriers unchanged, 12 of them in metallic glasses. Three more, in trial cells of nitrides, gave no comparison, as the repeat found a lower start. No larger cell was tried.", "the_host": {"cells": "3 periodic cells with no surface, chosen from four or five for a low energy and no strong Bragg peak, though so small a cell can be partly ordered or demixed. Learned potentials quenched them from the melt (NEP89, under 1 GPa, at about 40 and 100 K/ps), with springs to keep hot anions from pairing. The learned PET-MAD-S 1.6 annealed each briefly and kept whichever of 540 or more local disturbances, swaps of unlike atoms among them, lowered it, and r²SCAN relaxed it to about zero stress. Such a glass can still settle further, and a deposited film can be more porous, less pure or crystalline.", "atoms_in_a_cell": {"N": 28, "Ru": 40, "Ta": 40}, "in_r²SCAN_without_spin": {"density_g_cm3": 13.24, "one_cell's_rough_bulk_modulus_GPa": 230, "states_at_the_Fermi_level_per_eV_and_atom": 0.48, "mean_Bader_charges_e": {"N": -1.59, "Ru": -0.57, "Ta": 1.68}}}, "over_the_hops": {"on_Ru_sites": {"substitution_energy_eV": {"count": 2, "mean": {"r²SCAN": 0.62, "PBEsol": 0.45, "RPBE": 0.6}, "r²SCAN's_range": [-0.23, 1.48], "r²SCAN's_standard_error": 0.86, "methods'_agreement_beyond_0.05_eV": {"on_each_member's_sign": {"agree": 2, "disagree": 0}, "on_each_pair's_order": {"agree": 1, "disagree": 0}}}, "binding_to_the_vacancy_eV": {"count": 1, "mean": {"r²SCAN": 0.28, "PBEsol": 0.22, "RPBE": 0.23}, "methods'_agreement_beyond_0.05_eV": {"on_each_member's_sign": {"agree": 1, "disagree": 0}}}, "barrier_eV": null, "activation_over_the_host's_own_atom_eV": null}, "on_Ta_sites": {"substitution_energy_eV": {"count": 2, "mean": {"r²SCAN": -0.07, "PBEsol": -0.02, "RPBE": -0.03}, "r²SCAN's_range": [-0.14, 0.01], "r²SCAN's_standard_error": 0.08, "methods'_agreement_beyond_0.05_eV": {"on_each_member's_sign": {"agree": 1, "disagree": 0, "too_close_to_tell": 1}, "on_each_pair's_order": {"agree": 1, "disagree": 0}}}, "binding_to_the_vacancy_eV": {"count": 2, "mean": {"r²SCAN": -0.06, "PBEsol": -0.1, "RPBE": 0.01}, "r²SCAN's_range": [-0.12, 0.0], "r²SCAN's_standard_error": 0.06, "methods'_agreement_beyond_0.05_eV": {"on_each_member's_sign": {"agree": 0, "disagree": 0, "too_close_to_tell": 2}, "on_each_pair's_order": {"agree": 0, "disagree": 0, "too_close_to_tell": 1}}}, "barrier_eV": {"count": 2, "mean": {"r²SCAN": 0.43, "PBEsol": 0.38, "RPBE": 0.42}, "r²SCAN's_range": [0.35, 0.51], "r²SCAN's_standard_error": 0.08, "methods'_agreement_beyond_0.05_eV": {"on_each_member's_sign": {"agree": 2, "disagree": 0}, "on_each_pair's_order": {"agree": 1, "disagree": 0}}}, "activation_over_the_host's_own_atom_eV": {"count": 2, "mean": {"r²SCAN": -1.01, "PBEsol": -1.08, "RPBE": -1.1}, "r²SCAN's_range": [-1.19, -0.84], "r²SCAN's_standard_error": 0.18, "methods'_agreement_beyond_0.05_eV": {"on_each_member's_sign": {"agree": 2, "disagree": 0}, "on_each_pair's_order": {"agree": 1, "disagree": 0}}}}}, "hops": [{"hop": 1, "cell": 1, "between_sites_of": "Ru", "no_barrier": "From both sites the guest relaxed to within 1 Å of one place, so it makes no hop between them.", "no_binding": "The guest's places with and without the vacancy are 1.5 Å apart, so the difference between two sites might count as binding.", "doubts": ["At the start, the guest lies over 1 Å from its place in the hop of the host's own atom."], "substitution_energy_eV": {"r²SCAN": 1.48, "PBEsol": 1.33, "RPBE": 1.39}, "barrier_of_the_host's_own_atom_eV": {"r²SCAN": 0.83, "PBEsol": 0.74, "RPBE": 0.73}, "vacancy's_formation_energy_with_no_guest_eV": {"PBEsol": 1.61, "RPBE": 1.44}, "in_r²SCAN": {"with_no_vacancy": {"distance_from_the_site_Å": 0.2, "neighbours": {"Ru": {"count": 8, "shortest_Å": 2.64, "mean_Å": 2.93}, "Ta": {"count": 7, "shortest_Å": 2.84, "mean_Å": 3.26}}, "charge_e": 1.39, "volume_Å³": 12.8, "moment_μB": 0.0}, "at_the_start": {"neighbours": {"Ru": {"count": 9, "shortest_Å": 2.82, "mean_Å": 3.21}, "Ta": {"count": 8, "shortest_Å": 2.9, "mean_Å": 3.45}}, "charge_e": 1.62, "volume_Å³": 14.6, "moment_μB": 0.0}}}, {"hop": 2, "cell": 1, "between_sites_of": "Ta", "doubts": ["Some of these results are doubtful; see the notes after them."], "barrier_eV": {"r²SCAN": 0.51, "PBEsol": 0.5, "RPBE": 0.54}, "substitution_energy_eV": {"r²SCAN": 0.01, "PBEsol": 0.02, "RPBE": 0.03}, "binding_to_the_vacancy_eV": {"r²SCAN": -0.12, "PBEsol": -0.24, "RPBE": -0.01}, "activation_over_the_host's_own_atom_eV": {"r²SCAN": -0.84, "PBEsol": -0.69, "RPBE": -1.02}, "barrier_of_the_host's_own_atom_eV": {"r²SCAN": 1.47, "PBEsol": 1.43, "RPBE": 1.57}, "vacancy's_formation_energy_with_no_guest_eV": {"r²SCAN": 2.0, "PBEsol": 2.26, "RPBE": 1.8}, "log10_of_the_hop's_rate_per_s": {"100 °C": {"r²SCAN": 6.0, "PBEsol": 6.1, "RPBE": 5.6, "spread": 0.5}, "400 °C": {"r²SCAN": 9.3, "PBEsol": 9.4, "RPBE": 9.1, "spread": 0.3}}, "in_r²SCAN": {"with_no_vacancy": {"distance_from_the_site_Å": 0.2, "neighbours": {"N": {"count": 4, "shortest_Å": 2.24, "mean_Å": 2.39}, "Ru": {"count": 5, "shortest_Å": 2.73, "mean_Å": 3.0}, "Ta": {"count": 8, "shortest_Å": 2.96, "mean_Å": 3.28}}, "charge_e": 1.72, "volume_Å³": 12.1, "moment_μB": 0.0}, "at_the_start": {"neighbours": {"N": {"count": 2, "shortest_Å": 2.26, "mean_Å": 2.27}, "Ru": {"count": 5, "shortest_Å": 2.71, "mean_Å": 3.05}, "Ta": {"count": 8, "shortest_Å": 3.09, "mean_Å": 3.35}}, "charge_e": 1.72, "volume_Å³": 13.2, "moment_μB": 0.0}, "at_the_top": {"neighbours": {"N": {"count": 2, "shortest_Å": 2.21, "mean_Å": 2.26}, "Ru": {"count": 6, "shortest_Å": 2.62, "mean_Å": 3.15}, "Ta": {"count": 7, "shortest_Å": 3.1, "mean_Å": 3.55}}, "charge_e": 1.78, "volume_Å³": 14.0, "moment_μB": 0.0}, "moving_most_across_the_top": "the guest", "jump_Å": 2.33, "neighbours_left_behind": 7, "other_atoms_that_moved_over_1_Å": ["N 1.2"], "band": [[0.0, 0.0], [0.3, 0.16], [0.8, 0.34], [1.3, 0.51], [1.8, 0.2], [2.1, -0.21], [2.2, -0.47], [2.2, -0.48], [2.2, -0.39], [2.3, -0.32], [2.3, -0.29]], "band's_warnings": ["neb_end_point"], "moved_with_spin": false, "rise_in_the_cell's_pressure_from_start_to_top_GPa": -0.29, "estimated_change_at_a_relaxed_volume_eV": {"barrier": 0.01}}, "notes_on_the_results": {"doubts": ["At the start, a host atom lies over 1 Å from its place in the hop of the host's own atom."]}}, {"hop": 3, "cell": 2, "between_sites_of": "Ta", "barrier_eV": {"r²SCAN": 0.35, "PBEsol": 0.26, "RPBE": 0.29}, "end_over_start_eV": {"r²SCAN": -0.62, "PBEsol": -0.57, "RPBE": -0.66}, "substitution_energy_eV": {"r²SCAN": -0.14, "PBEsol": -0.06, "RPBE": -0.09}, "binding_to_the_vacancy_eV": {"r²SCAN": 0.0, "PBEsol": 0.04, "RPBE": 0.04}, "activation_over_the_host's_own_atom_eV": {"r²SCAN": -1.19, "PBEsol": -1.46, "RPBE": -1.18}, "barrier_of_the_host's_own_atom_eV": {"r²SCAN": 1.54, "PBEsol": 1.68, "RPBE": 1.43}, "vacancy's_formation_energy_with_no_guest_eV": {"r²SCAN": 2.91, "PBEsol": 3.19, "RPBE": 2.65}, "log10_of_the_hop's_rate_per_s": {"100 °C": {"r²SCAN": 8.2, "PBEsol": 9.4, "RPBE": 9.0, "spread": 1.2}, "400 °C": {"r²SCAN": 10.6, "PBEsol": 11.2, "RPBE": 11.0, "spread": 0.6}}, "in_r²SCAN": {"with_no_vacancy": {"distance_from_the_site_Å": 0.6, "neighbours": {"N": {"count": 4, "shortest_Å": 2.23, "mean_Å": 2.41}, "Ru": {"count": 3, "shortest_Å": 2.97, "mean_Å": 3.02}, "Ta": {"count": 9, "shortest_Å": 3.1, "mean_Å": 3.49}}, "charge_e": 1.83, "volume_Å³": 14.5, "moment_μB": 0.0}, "at_the_start": {"neighbours": {"N": {"count": 3, "shortest_Å": 2.14, "mean_Å": 2.28}, "Ru": {"count": 5, "shortest_Å": 2.71, "mean_Å": 3.21}, "Ta": {"count": 8, "shortest_Å": 3.08, "mean_Å": 3.57}}, "charge_e": 1.85, "volume_Å³": 14.3, "moment_μB": 0.0}, "at_the_top": {"neighbours": {"N": {"count": 3, "shortest_Å": 2.12, "mean_Å": 2.28}, "Ru": {"count": 5, "shortest_Å": 2.71, "mean_Å": 3.24}, "Ta": {"count": 7, "shortest_Å": 3.07, "mean_Å": 3.49}}, "charge_e": 1.85, "volume_Å³": 14.4, "moment_μB": 0.0}, "moving_most_across_the_top": "Ru, 3.0 Å from the guest", "at_the_end": {"neighbours": {"N": {"count": 3, "shortest_Å": 2.28, "mean_Å": 2.37}, "Ru": {"count": 8, "shortest_Å": 2.78, "mean_Å": 3.21}, "Ta": {"count": 5, "shortest_Å": 3.1, "mean_Å": 3.36}}, "charge_e": 1.83, "volume_Å³": 13.8, "moment_μB": 0.0}, "jump_Å": 2.15, "neighbours_left_behind": 7, "other_atoms_that_moved_over_1_Å": ["N 1.2"], "band": [[0.0, 0.0], [0.2, 0.3], [0.3, 0.25], [0.8, 0.26], [1.2, 0.23], [1.9, 0.01], [2.1, 0.01], [2.1, -0.18], [2.1, -0.63]], "moved_with_spin": false, "rise_in_the_cell's_pressure_from_start_to_top_GPa": -0.02, "estimated_change_at_a_relaxed_volume_eV": {"barrier": 0.0}}, "notes_on_the_results": {"doubts": ["At the end, a host atom lies over 1 Å from its place in the hop of the host's own atom."]}}, {"hop": 4, "cell": 3, "between_sites_of": "Ru", "no_barrier": "From both sites the guest relaxed to within 1 Å of one place, so it makes no hop between them.", "doubts": ["At the start, the guest lies over 1 Å from its place in the hop of the host's own atom."], "substitution_energy_eV": {"r²SCAN": -0.23, "PBEsol": -0.44, "RPBE": -0.2}, "binding_to_the_vacancy_eV": {"r²SCAN": 0.28, "PBEsol": 0.22, "RPBE": 0.23}, "barrier_of_the_host's_own_atom_eV": {"r²SCAN": 2.09, "PBEsol": 2.05, "RPBE": 1.98}, "vacancy's_formation_energy_with_no_guest_eV": {"r²SCAN": 0.49, "PBEsol": 0.74, "RPBE": 0.46}, "in_r²SCAN": {"with_no_vacancy": {"distance_from_the_site_Å": 0.5, "neighbours": {"N": {"count": 2, "shortest_Å": 2.36, "mean_Å": 2.37}, "Ru": {"count": 5, "shortest_Å": 2.85, "mean_Å": 3.06}, "Ta": {"count": 10, "shortest_Å": 2.96, "mean_Å": 3.29}}, "charge_e": 1.58, "volume_Å³": 13.3, "moment_μB": 0.0}, "at_the_start": {"neighbours": {"N": {"count": 3, "shortest_Å": 2.32, "mean_Å": 2.47}, "Ru": {"count": 4, "shortest_Å": 3.11, "mean_Å": 3.31}, "Ta": {"count": 9, "shortest_Å": 2.92, "mean_Å": 3.2}}, "charge_e": 1.62, "volume_Å³": 14.0, "moment_μB": 0.0, "atoms_near": "N -0.36 -2.18 -0.69; N 0.05 1.35 -2.05; N 1.61 -1.31 1.62; Ta 0.33 2.86 -0.46; Ta -0.25 -0.98 2.74; Ta 1.00 -1.82 -2.20; Ru -0.33 1.69 2.58; Ru -1.85 -1.45 -2.05; Ta 2.09 0.92 -2.24; Ta 0.62 -3.04 0.94; N 2.77 -0.95 -1.44; Ta -2.05 1.65 -1.95; Ta -2.75 0.21 1.81; Ru -2.10 2.46 0.68; Ta 2.33 0.56 2.41; Ta -2.26 -2.68 0.25"}}}], "run_times": ["r²SCAN relaxations and elastic bands in our DFT code, for a hop into a vacancy, 4 runs (107 atoms): 36 to 71 s each on one H200.", "searches for lower electronic states, and single points in r²SCAN, PBEsol and RPBE, in our DFT code, 6 runs (107 to 108 atoms): 45 to 153 s each on one H200.", "a search for paths on the learned potential PET-MAD-S 1.6, 4 runs (107 atoms): 52 to 889 s each on 4 vCPUs (AMD EPYC).", "r²SCAN relaxations and elastic bands in our DFT code, for a hop into a vacancy, 4 runs (107 atoms): 21 to 100 s each on one H100.", "searches for lower electronic states, and single points in r²SCAN, PBEsol and RPBE, in our DFT code, 9 runs (107 to 108 atoms): 47 to 154 s each on one H100.", "r²SCAN relaxations in our DFT code, of a guest on the host's site, 4 runs (108 atoms): 351 to 693 s each on 8 vCPUs (AMD EPYC, AMD EPYC 9755, Intel Xeon).", "r²SCAN relaxation of an element's crystal in our DFT code, 3 runs (1 to 2 atoms): 11 to 22 s each on 8 vCPUs (AMD EPYC).", "PBEsol relaxation of an element's crystal in our DFT code, 3 runs (1 to 2 atoms): 8 to 14 s each on 8 vCPUs (AMD EPYC).", "RPBE relaxation of an element's crystal in our DFT code, 3 runs (1 to 2 atoms): 8 to 13 s each on 8 vCPUs (AMD EPYC)."]}